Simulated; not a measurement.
{"stack_from_the_bottom_up": "Ru(0001) | one sheet of h-BN | Ru(0001)", "subject": "The electrical resistance and the adhesion of a thin crystalline layer between two conductors, as at the floor of a via in a chip's wiring.", "series": ["Conductors on both sides of one sheet of h-BN (what changes is the conductor, and with it the match of the lattices)", "Liners between two crystals of Ru(0001) (what changes is the liner, which is one sheet, a film of about 1 nm, or a few such films)"], "method": {"structure": "Plane-wave PAW r²SCAN+rVV10 in our DFT code, at 0 K, with a smooth cutoff centred on 510 eV and no spin–orbit coupling. The slab has 162 atoms and 84 Å², with vacuum beyond it and a dipole correction. Its crystals share one plane lattice, at which each bulk was relaxed along the normal. Each lead's outer planes keep that bulk's spacing, and the upper ones move as one block. The rest was relaxed with 12 k-points in the plane and 0.2 eV of Gaussian smearing, without spin.", "search": "The learned potentials PET-MAD-XS and PET-MAD proposed forms, in 360 relaxations and short anneals. Those varied each crystal's translation and twin, and the number of each lead's atoms at its face (by whole formula units), which come from or go to its bulk. 2 of 2 independent searches ended within 0.01 J/m² of PET-MAD's lowest. r²SCAN+rVV10 relaxed 6 forms, and the lowest that kept both leads' crystals whole is given. The faces, their terminations and orientation, and the repeat were chosen, and not searched. The interfaces were kept sharp, so mixing and reaction weren't tried.", "resistance": "Landauer transmission at zero bias between two semi-infinite perfect crystals, from plane-wave PAW DFT in our DFT code, in r²SCAN, PBEsol and LAK (the meta-GGA of Lebeda, Aschebrock and Kümmel), all on one structure. The junction's potential comes from a slab of 305 atoms, with about 15 Å or more of each crystal, k-points that span 38 Å or more, a Gaussian smearing of 0.1 eV and no search for lower electronic states. Each crystal's potential comes from a bulk run of its own. The plane waves fade out smoothly around 510 eV in r²SCAN, 480 eV in PBEsol and 570 eV in LAK. The conductance per area, G, is averaged over the electrons' energies at 300 K, with the atoms at rest, and is summed over 74 inequivalent k-points in r²SCAN, on a fixed mesh of 12×12. With G₁ and G₂ the perfect crystals' ballistic conductances, the specific resistance is 1/G − (1/G₁ + 1/G₂)/2, a formula that takes the arriving electrons' directions to be randomised. 1 fΩ m² is 10⁻¹⁵ Ω m².", "adhesion": "The work of adhesion parts two materials. A bare lead is left with a perfect, pure face, for which any atoms come from or go to its bulk, and a film stays on its other side. Each half keeps the stack's plane lattice, and was shaken and relaxed by r²SCAN+rVV10, with no search for reconstructions. The energies are single points with 22 k-points and 0.15 eV of smearing, extrapolated to none, each with a search for lower electronic states, which tries other magnetic orders in r²SCAN+rVV10 only. rev-vdW-DF2 and vdW-DF-cx use r²SCAN+rVV10's structures, scaled evenly to their own mean volume of the two leads."}, "checks_and_errors": {"resistance": "This method missed its lab check. On sharp joins of 27 pairs of elemental metals, the main method differed from the resistances measured in cold, mostly sputtered multilayers by a factor of 1.8 on average, with 16 too high, and several off by over threefold. A magnet counted by a quarter of the sum of its two spins' resistances. Without the 4 pairs that mix most in those samples the mean factor was 1.6. Where two pairs' measurements differ by over 75%, it ordered them rightly 83% of the time. Through a layer of h-BN it was many orders of magnitude under the one measurement, whose transferred sheet may not have been in clean contact. We found no usable measurement for a conducting liner, a residue or a compound's join. As a second code, SIESTA with TBtrans repeated 88 of our smaller junctions in PBEsol, on the same structures and by the same formula. Of those, 53 had a liner or residue, and 81 were drawn at random. It gave no result on 2 more. It hadn't finished 2 more. Our DFT code's whole resistance differed from SIESTA's by a median 1.9%, and by at most 17%.", "adhesion": "Works of adhesion missed our lab check, on 12 similar pairs, nearly all with Cu. Clean cells at 0 K differed from the measurements, most of which were made hot, by 99% of their size on average (10 too high).", "our_tests_of_these_stacks": "In 12 stacks, longer leads with refined k-points moved the resistance by under 4%, but by 9% through graphene. In eight, denser k-points moved the work by under 1%. Relaxing 4 Å more of each lead moved the work by up to 3%, and the resistance by up to 4% in six joins and by 5, 9 and 21% through three crystalline films. In 11 such stacks drawn at random, a search of twice the effort from another seed found a form over 0.01 J/m² lower once, by 0.08 J/m². The match matters more: Mo(001) | TiN(001) | Mo(001) had about three times the resistance and twice the adhesion with Mo[100] along TiN[110], atom for atom, as with their cube axes aligned, at 8:9 cells.", "limits": "The film has no vacancies or grain boundaries, and its atoms are at rest, so it lacks a real film's own resistivity, and its resistance needn't rise with its thickness. A real liner is often amorphous, off its formula or oxidised. A small repeat has no widely spaced misfit dislocations, and fixes the crystals' orientation and strain."}, "layers_in_r²SCAN+rVV10": {"lower Ru": {"crystal": "hcp", "surface_cells": 13, "principal_strains_in_the_plane_percent": [1.4, 1.4], "strain_along_the_normal_percent": -0.8}, "h-BN": {"crystal": "h-BN", "surface_cells": 16, "principal_strains_in_the_plane_percent": [-1.4, -1.4], "height_from_its_lowest_atom_to_its_highest_A": 1.21, "mean_and_largest_distance_of_an_atom_from_its_crystal's_site_A": [0.33, 0.61], "least_angle_between_its_closest_rows_(zigzag_in_the_sheet)_and_those_of_the_crystal_below_deg": 14}, "upper Ru": {"crystal": "hcp", "surface_cells": 13, "principal_strains_in_the_plane_percent": [1.4, 1.4], "strain_along_the_normal_percent": -0.8, "least_angle_between_its_closest_rows_(zigzag_in_the_sheet)_and_those_of_the_crystal_below_deg": 14}, "atoms_added_to_the_lower_and_the_upper_lead's_perfect_face": [0, 0]}, "resistance": {"by_method": {"r²SCAN": {"specific_resistance_fOhm_m2": 3.08, "conductance_per_fOhm_m2": 0.2718, "perfect_crystal's_ballistic_conductance_per_fOhm_m2": 1.67, "percent_of_channels_reflected": 83.8, "change_in_the_resistance_on_every_other_k_point_percent": -0.6}, "PBEsol": {"specific_resistance_fOhm_m2": 2.69, "conductance_per_fOhm_m2": 0.3039, "perfect_crystal's_ballistic_conductance_per_fOhm_m2": 1.67, "percent_of_channels_reflected": 81.8, "change_in_the_resistance_on_every_other_k_point_percent": -0.6}, "LAK": {"specific_resistance_fOhm_m2": 3.63, "conductance_per_fOhm_m2": 0.237, "perfect_crystal's_ballistic_conductance_per_fOhm_m2": 1.68, "percent_of_channels_reflected": 85.9, "change_in_the_resistance_on_every_other_k_point_percent": -0.1}}, "range_across_methods_as_percent_of_their_mean": 29.8, "what_it_adds_to_a_via_of_10_by_10_nm_in_r²SCAN_ohm": 30.8}, "adhesion": {"lower Ru | h-BN": {"work_of_adhesion_J_m2": {"r²SCAN+rVV10": 1.02, "rev-vdW-DF2": 0.89, "vdW-DF-cx": 1.14}, "work_functions_of_the_parted_faces_in_r²SCAN+rVV10_eV": {"lower half": 5.0, "upper half": 3.49}}, "h-BN | upper Ru": {"work_of_adhesion_J_m2": {"r²SCAN+rVV10": 1.02, "rev-vdW-DF2": 0.89, "vdW-DF-cx": 1.11}, "work_functions_of_the_parted_faces_in_r²SCAN+rVV10_eV": {"lower half": 3.44, "upper half": 5.0}}}, "other_low_forms": [{"r²SCAN+rVV10_energy_over_the_given_form_J_m2": 0.005, "r²SCAN_specific_resistance_fOhm_m2": 3.07}], "with_copper_for_comparison": {"Cu(111) | one sheet of h-BN | Cu(111)": {"specific_resistance_fOhm_m2": {"r²SCAN": 11.7, "PBEsol": 9.24, "LAK": 14.3}, "work_of_adhesion_J_m2": {"r²SCAN+rVV10": 0.59, "rev-vdW-DF2": 0.46, "vdW-DF-cx": 0.57}}}, "bonds_and_charges_in_r²SCAN+rVV10": {"lower Ru | h-BN": {"spacing_of_the_two_first_layers_A": 2.65, "their_ranges_of_heights_A": [0.09, 1.21], "pairs_of_the_two_materials": {"Ru-B": {"shortest_A": 2.49, "within_2.75_A": {"per_nm2": 10.7, "mean_A": 2.53}}, "Ru-N": {"shortest_A": 2.14, "within_2.59_A": {"per_nm2": 8.3, "mean_A": 2.3}}}, "atoms_at_the_interface": {"lower Ru": {"Ru": {"atoms": 13, "mean_bader_charge_e": 0.01}}, "h-BN": {"B": {"atoms": 16, "mean_bader_charge_e": 2.2}, "N": {"atoms": 16, "mean_bader_charge_e": -2.28}}}}, "h-BN | upper Ru": {"spacing_of_the_two_first_layers_A": 2.71, "their_ranges_of_heights_A": [1.21, 0.1], "pairs_of_the_two_materials": {"B-Ru": {"shortest_A": 2.27, "within_2.75_A": {"per_nm2": 13.1, "mean_A": 2.61}}, "N-Ru": {"shortest_A": 2.24, "within_2.59_A": {"per_nm2": 7.1, "mean_A": 2.33}}}, "atoms_at_the_interface": {"h-BN": {"B": {"atoms": 16, "mean_bader_charge_e": 2.2}, "N": {"atoms": 16, "mean_bader_charge_e": -2.28}}, "upper Ru": {"Ru": {"atoms": 13, "mean_bader_charge_e": 0.0}}}}, "the leads' deeper relaxed planes": {"lower Ru": {"Ru": {"atoms": 26, "mean_bader_charge_e": 0.02}}, "upper Ru": {"Ru": {"atoms": 26, "mean_bader_charge_e": 0.02}}}, "net_bader_charge_e_per_nm2": {"lower Ru": 0.8, "h-BN": -1.5, "upper Ru": 0.7}}, "notes": ["The h-BN is buckled or distorted, with its atoms 0.3 Å from its crystal's sites on average, and up to 0.6 Å."], "structure": {"about": "The relaxed slab. Its first 26 atoms and its next 26 are perfect crystal, which the lower and the upper lead continue.", "cell_A": [[9.8631, 0.0, 0.0], [-4.9316, 8.5417, 0.0], [0.0, 0.0, 37.0]], "atoms_A": [["Ru", 0.0, 0.0, 8.61], ["Ru", -0.759, 2.628, 8.61], ["Ru", -1.517, 5.256, 8.61], ["Ru", -2.276, 7.885, 8.61], ["Ru", 1.897, 1.971, 8.61], ["Ru", 1.138, 4.599, 8.61], ["Ru", 0.379, 7.228, 8.61], ["Ru", 4.552, 1.314, 8.61], ["Ru", 3.794, 3.942, 8.61], ["Ru", 3.035, 6.571, 8.61], ["Ru", 7.208, 0.657, 8.61], ["Ru", 6.449, 3.285, 8.61], ["Ru", 5.69, 5.913, 8.61], ["Ru", -3.794, 7.447, 6.5], ["Ru", 0.379, 1.533, 6.5], ["Ru", -0.379, 4.161, 6.5], ["Ru", -1.138, 6.79, 6.5], ["Ru", 3.035, 0.876, 6.5], ["Ru", 2.276, 3.504, 6.5], ["Ru", 1.517, 6.132, 6.5], ["Ru", 5.69, 0.219, 6.5], ["Ru", 4.932, 2.847, 6.5], ["Ru", 4.173, 5.475, 6.5], ["Ru", 3.414, 8.104, 6.5], ["Ru", 7.587, 2.19, 6.5], ["Ru", 6.828, 4.818, 6.5], ["Ru", 4.936, 2.848, 26.511], ["Ru", 5.695, 0.219, 26.511], ["Ru", 1.522, 6.133, 26.511], ["Ru", 2.28, 3.505, 26.511], ["Ru", 3.039, 0.876, 26.511], ["Ru", -1.134, 6.79, 26.511], ["Ru", -0.375, 4.162, 26.511], ["Ru", 0.384, 1.533, 26.511], ["Ru", -3.789, 7.447, 26.511], ["Ru", 6.833, 4.819, 26.511], ["Ru", 7.591, 2.19, 26.511], ["Ru", 3.419, 8.104, 26.511], ["Ru", 4.177, 5.476, 26.511], ["Ru", 6.074, 1.752, 28.621], ["Ru", 1.901, 7.666, 28.621], ["Ru", 2.66, 5.038, 28.621], ["Ru", 3.419, 2.409, 28.621], ["Ru", -0.754, 8.323, 28.621], ["Ru", 0.004, 5.695, 28.621], ["Ru", 0.763, 3.067, 28.621], ["Ru", 1.522, 0.438, 28.621], ["Ru", -2.651, 6.352, 28.621], ["Ru", -1.892, 3.724, 28.621], ["Ru", 8.729, 1.095, 28.621], ["Ru", 4.557, 7.009, 28.621], ["Ru", 5.315, 4.381, 28.621], ["Ru", -3.83, 7.432, 14.865], ["Ru", 0.479, 1.538, 14.903], ["Ru", -0.38, 4.162, 14.842], ["Ru", -1.231, 6.84, 14.935], ["Ru", 3.074, 0.91, 14.851], ["Ru", 2.364, 3.558, 14.935], ["Ru", 1.462, 6.22, 14.902], ["Ru", 5.637, 0.239, 14.849], ["Ru", 4.938, 2.794, 14.851], ["Ru", 4.175, 5.512, 14.864], ["Ru", 3.44, 8.082, 14.863], ["Ru", 7.588, 2.087, 14.935], ["Ru", 6.779, 4.73, 14.902], ["Ru", 0.008, 0.008, 12.856], ["Ru", -0.753, 2.613, 12.834], ["Ru", -1.535, 5.257, 12.834], ["Ru", -2.29, 7.891, 12.846], ["Ru", 1.913, 1.992, 12.848], ["Ru", 1.145, 4.612, 12.834], ["Ru", 0.35, 7.233, 12.847], ["Ru", 4.55, 1.315, 12.83], ["Ru", 3.804, 3.948, 12.846], ["Ru", 3.021, 6.575, 12.856], ["Ru", 7.205, 0.644, 12.846], ["Ru", 6.455, 3.259, 12.848], ["Ru", 5.691, 5.901, 12.856], ["Ru", -3.8, 7.446, 10.718], ["Ru", 0.381, 1.535, 10.72], ["Ru", -0.381, 4.161, 10.719], ["Ru", -1.149, 6.789, 10.724], ["Ru", 3.024, 0.878, 10.716], ["Ru", 2.279, 3.512, 10.723], ["Ru", 1.511, 6.134, 10.72], ["Ru", 5.69, 0.211, 10.716], ["Ru", 4.936, 2.853, 10.716], ["Ru", 4.173, 5.479, 10.718], ["Ru", 3.415, 8.1, 10.718], ["Ru", 7.589, 2.182, 10.723], ["Ru", 6.827, 4.813, 10.72], ["B", 4.552, 7.011, 18.034], ["B", -2.843, 7.052, 17.541], ["B", -0.359, 7.078, 17.313], ["B", 2.103, 6.977, 17.572], ["B", 3.354, 4.854, 17.54], ["B", 5.806, 4.908, 17.571], ["B", -1.632, 4.919, 16.923], ["B", 0.901, 4.871, 16.923], ["B", 2.134, 2.69, 17.317], ["B", 4.57, 2.761, 18.136], ["B", 6.95, 2.724, 17.315], ["B", -0.407, 2.701, 16.924], ["B", 0.815, 0.609, 17.581], ["B", 3.294, 0.61, 18.137], ["B", 5.793, 0.579, 18.137], ["B", 8.214, 0.587, 17.545], ["N", 3.34, 6.264, 17.625], ["N", 5.805, 6.336, 17.623], ["N", -1.606, 6.376, 17.156], ["N", 0.892, 6.313, 17.178], ["N", 2.149, 4.12, 17.157], ["N", 4.598, 4.188, 17.897], ["N", 6.986, 4.19, 17.179], ["N", -0.38, 4.164, 16.979], ["N", 0.846, 1.988, 17.182], ["N", 3.289, 2.066, 17.983], ["N", 5.833, 2.036, 17.983], ["N", 8.181, 1.996, 17.157], ["N", 4.511, 8.436, 17.635], ["N", -2.888, 8.462, 17.9], ["N", -0.397, 8.389, 17.982], ["N", 2.084, 8.383, 17.898], ["Ru", 6.1, 1.834, 20.2], ["Ru", 1.959, 7.731, 20.218], ["Ru", 2.621, 5.058, 20.261], ["Ru", 3.332, 2.395, 20.201], ["Ru", -0.7, 8.259, 20.2], ["Ru", -0.006, 5.649, 20.258], ["Ru", 0.724, 3.098, 20.258], ["Ru", 1.546, 0.354, 20.218], ["Ru", -2.652, 6.312, 20.262], ["Ru", -1.851, 3.741, 20.258], ["Ru", 8.763, 1.116, 20.26], ["Ru", 4.554, 7.009, 20.304], ["Ru", 5.228, 4.402, 20.218], ["Ru", 4.923, 2.844, 22.257], ["Ru", 5.695, 0.231, 22.257], ["Ru", 1.525, 6.148, 22.269], ["Ru", 2.274, 3.515, 22.266], ["Ru", 3.046, 0.868, 22.258], ["Ru", -1.143, 6.782, 22.266], ["Ru", -0.377, 4.162, 22.273], ["Ru", 0.392, 1.522, 22.269], ["Ru", -3.788, 7.439, 22.309], ["Ru", 6.816, 4.815, 22.269], ["Ru", 7.601, 2.188, 22.265], ["Ru", 3.421, 8.111, 22.309], ["Ru", 4.167, 5.476, 22.308], ["Ru", 6.068, 1.756, 24.393], ["Ru", 1.891, 7.675, 24.398], ["Ru", 2.651, 5.041, 24.404], ["Ru", 3.415, 2.404, 24.393], ["Ru", -0.751, 8.324, 24.393], ["Ru", 0.003, 5.701, 24.402], ["Ru", 0.766, 3.062, 24.402], ["Ru", 1.532, 0.44, 24.397], ["Ru", -2.652, 6.343, 24.404], ["Ru", -1.902, 3.721, 24.402], ["Ru", 8.734, 1.1, 24.404], ["Ru", 4.554, 7.008, 24.409], ["Ru", 5.308, 4.368, 24.397]]}, "run_times": ["r²SCAN+rVV10 relaxation of a bulk crystal, in our DFT code (2 atoms): 10 s on 16 vCPUs (AMD EPYC).", "r²SCAN+rVV10 relaxation of a bulk crystal, in our DFT code (4 atoms): 12 s on 8 vCPUs (AMD EPYC).", "r²SCAN+rVV10 relaxation of the bulk crystals on their common plane lattice, in our DFT code (2 atoms): 26 s on 16 vCPUs (AMD EPYC).", "search for the stack's forms with the learned potentials PET-MAD-XS and PET-MAD, 2 runs (162 atoms): 1,084 to 2,192 s each on 16 vCPUs (AMD EPYC, Intel Xeon).", "r²SCAN+rVV10 relaxation of the stack, in our DFT code, 6 runs (161 to 162 atoms): 61 to 110 s each on one H200.", "r²SCAN+rVV10 relaxation of the stack, in our DFT code, which ended unfinished (162 atoms): 230 s on one H200.", "r²SCAN+rVV10 single point of a strained bulk crystal, in our DFT code (2 atoms): 21 s on 16 vCPUs (AMD EPYC).", "r²SCAN+rVV10 single point, in our DFT code, 4 runs (65 to 162 atoms): 57 to 118 s each on one H200.", "r²SCAN+rVV10 relaxation of one of the parted halves, in our DFT code, 2 runs (65 to 97 atoms): 157 to 563 s each on 16 vCPUs (AMD EPYC).", "r²SCAN+rVV10 single point, in our DFT code (65 atoms): 1,177 s on 16 vCPUs (AMD EPYC).", "rev-vdW-DF2 relaxation of a bulk crystal, in our DFT code (2 atoms): 12 s on 16 vCPUs (AMD EPYC).", "rev-vdW-DF2 single point, in our DFT code, in which at least one calculation stopped for want of memory, 2 runs: 229 to 378 s each on 16 vCPUs (AMD EPYC, Intel Xeon).", "rev-vdW-DF2 single point, in our DFT code, 2 runs (65 to 97 atoms): 260 to 1,077 s each on 32 vCPUs (AMD EPYC, Intel Xeon).", "vdW-DF-cx relaxation of a bulk crystal, in our DFT code (2 atoms): 11 s on 16 vCPUs (AMD EPYC).", "vdW-DF-cx single point, in our DFT code (65 atoms): 689 s on 16 vCPUs (AMD EPYC).", "r²SCAN+rVV10 single point, in our DFT code, in which at least one calculation stopped for want of memory: 1,064 s on 16 vCPUs (Intel Xeon).", "r²SCAN+rVV10 single point, in our DFT code (97 atoms): 73 s on one H100.", "vdW-DF-cx single point, in our DFT code, in which at least one calculation stopped for want of memory: 243 s on 16 vCPUs (AMD EPYC).", "vdW-DF-cx single point, in our DFT code (97 atoms): 336 s on 32 vCPUs (AMD EPYC).", "rev-vdW-DF2 single point, in our DFT code, 3 runs (65 to 162 atoms): 31 to 44 s each on one H200.", "vdW-DF-cx single point, in our DFT code, 3 runs (65 to 162 atoms): 25 to 51 s each on one H200.", "r²SCAN+rVV10 relaxation of one of the parted halves, in our DFT code, 2 runs (65 to 97 atoms): 17 to 27 s each on one H200.", "r²SCAN transmission in our DFT code, 2 runs (305 atoms): 190 to 213 s each on one H200.", "PBEsol transmission in our DFT code (305 atoms): 191 s on one H200.", "LAK transmission in our DFT code (305 atoms): 229 s on one H200."]}